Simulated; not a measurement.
{"formula": "KFe(SeO4)2", "space_group": "R-3", "property": "band gap", "method": {"name": "HSE06, without phonons or spin–orbit coupling", "program": "our DFT code", "known_error": "In our tests on 44 magnetic insulators of 3d metals, HSE06 missed the measured gap, mostly an edge of absorption, by 0.7 eV on average, and was usually too wide."}, "notes": ["Whether the gap is direct is judged in the zone of the magnetic cell, which is twice as large as the crystal's primitive cell and folds its bands.", "Excitations within a partly filled d shell can absorb light far below this gap.", "The remaining notes are on the crystal's structure and ground state.", "r²SCAN+U can choose the wrong magnetic order, or give one to a crystal that really has none."], "caution": "The crystal's structure or ground state is in some doubt; see the notes after the results.", "structure": {"cell": {"a": 4.967, "c": 24.587}, "sites": [["K", "3a", 0, 0, 0], ["Fe", "3b", 0, 0, 0.5], ["Se", "6c", 0, 0, 0.2372], ["O", "6c", 0, 0, 0.303], ["O", "18f", 0.0067, 0.3643, 0.8818]], "relaxed_in": "r²SCAN+U (U = 2.5 eV on Fe)", "starting_structure": "a calculated one from the Alexandria database"}, "values": {"band_gap_eV": 3.94, "gap_type": "indirect, but nearly direct", "least_direct_gap_eV": 3.97, "sizes_of_the_largest_moments_within_atomic_spheres_μB": {"Fe": 4.1}}, "ground_state": {"method": "r²SCAN+U", "program": "our DFT code", "energy_above_hull_meV_per_atom": 6, "band_gap_eV": 2.83, "magnetic_order": "antiferromagnetic", "kind_of_order_is_decided_in_this_method": false}, "repeats": [{"of": "a hybrid functional", "report": ["VASP repeated HSE06 on the ground state's structure, at the same band edges, and found a gap of 3.94 eV. It ran on a coarse k-mesh. Its gap is corrected by the change in our DFT code's from that mesh to a finer one, which is +0.01 eV and is included in that figure.", "Moments in HSE06: Fe 4.10 (4.06 before) μB, with a net moment of 0.00 μB per formula unit."], "run_times": {"this_calculation": ["Our DFT code, HSE06 single point with band energies (24 atoms, 2 k-points, bands at 2 k-points, spin-polarised): 22 s on 16 vCPUs (Intel Xeon)."]}}], "notes_on_the_results": {"notes": ["The remaining notes are on the crystal's structure and ground state.", "The crystal lies 6 meV per atom above another structure of this formula, one from Alexandria in space group C2/m.", "The magnetic order is undecided, since the lowest states are too close to rank with confidence.", "The gap depends on the order: in r²SCAN+U and on the same k-points, another state, with a net moment of 5.0 μB per formula unit, has a gap that is 0.08 eV narrower."]}, "run_times": {"this_property": ["Our DFT code, HSE06 single point with band energies (24 atoms, 30 k-points, bands at 6 k-points, spin-polarised): 49 s on 16 vCPUs (AMD EPYC)."]}}